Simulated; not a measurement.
{"formula": "LiAsF6", "space_group": "R-3", "property": "point defect", "of": {"defect": "Yb on Li's site"}, "method": {"name": "r²SCAN supercell at one k-point, searched from several starting structures in PBEsol, corrected for its size, and set against HSE06's band edges", "program": "VASP 6.6.1, with our DFT code for the band edges and the permittivity, and pydefect 0.10.1 for the correction", "known_error": "Levels of a 4f shell weren't checked against measurement, but in r²SCAN Eu's lay 1.1 and 2.9 eV nearer the valence band, in two crystals, than an empirical model of spectra puts them; formation energies were 0.5 eV off for Schottky and Frenkel pairs, nearly all in halides, and a like calculation of neutral oxygen vacancies was 0.8 eV off."}, "notes": ["Charges from +2 to −3 were calculated, in a supercell of 64 atoms whose images lie 9.9 Å apart. There, at one mean-value k-point, away from Γ, VASP relaxed 23 defect structures with PBEsol, and then, with r²SCAN, the best at each charge that the defect held. A relaxation stops, often at its first step in the second functional, once it is predicted to gain under 4 meV more in the first or 8 meV in the second, and that gain is counted. One that runs out of steps may have up to 50 meV left. The size correction (after Kumagai and Oba) uses a static permittivity of 4.9 to 5.4 by axis.", "Only the nearest neighbours are listed, so longer bonds may be left out.", "The remaining notes are on the crystal's structure and ground state.", "The gap of a halide in r²SCAN is typically 25 to 35% too narrow, by our tests."], "caution": "Some of these results are doubtful; see the notes after them.", "structure": {"cell": {"a": 4.943, "c": 13.069}, "sites": [["Li", "3a", 0, 0, 0], ["As", "3b", 0, 0, 0.5], ["F", "18f", 0.0289, 0.4009, 0.2435]], "relaxed_in": "r²SCAN", "starting_structure": "a calculated one from the Materials Project"}, "values": {"stable_charges": null, "transition_levels": null, "formation_energy_with_fermi_level_at_valence_band_top_eV": null, "formation_energy_with_fermi_level_in_mid_gap_eV": null}, "ground_state": {"method": "r²SCAN", "program": "our DFT code", "energy_above_hull_meV_per_atom": 0, "magnetic_order": "none"}, "notes_on_the_results": {"notes": ["The band edges are HSE06's, by our DFT code, 8.4 eV apart. Aligned by the mean electrostatic potential, HSE06's valence-band top lies 1.18 eV below r²SCAN's, and its conduction-band bottom 0.56 eV above r²SCAN's, whose gap is 6.64 eV with the supercell's settings. Unless it is said below, a deep level stays put while those edges move, so its depth changes by that edge's shift.", "The defect's levels aren't settled, since at a charge of +1, 0, −1, −2 and −3 a run didn't finish or didn't settle.", "The study goes on without counting those runs of the defect, so none of the numbers below is settled. That leaves no calculated state at a charge of −2 and −3, though one there may be stable. It may lie far lower, so any formation energy below may be far too high, and any charge beyond those that were calculated is a guess. As the Fermi level rises through the gap, the defect's charge goes from +2 to +1, then 0, then −1. (+2/+1) lies 4.63 eV above the valence-band top and 3.75 eV below the conduction-band bottom. (+1/0) lies 5.73 eV above the valence-band top and 2.65 eV below the conduction-band bottom. (0/−1) lies 6.96 eV above the valence-band top and 1.42 eV below the conduction-band bottom.", "At a charge of +1, it has 6 F at 2.23 Å, where Li had 6 F at 2.02 Å. At a charge of 0, with one unpaired electron and 76% of the atoms' spin on one Yb, it has 7 F at 2.05 to 2.38 Å, where Li had 6 F at 2.02 Å, and lies 0.6 Å off the site, and one F atom has moved 1.0 Å towards the defect's site. At a charge of +2, with one unpaired electron and 98% of the atoms' spin on one Yb, it has 6 F at 2.15 Å, where Li had 6 F at 2.02 Å. At a charge of −1, it has 7 F at 2.12 to 2.43 Å, where Li had 6 F at 2.02 Å, and lies 0.6 Å off the site, and 2 F atoms have moved 0.8 to 1.0 Å off their sites.", "Formation energy, not settled: 1.56 eV with the Fermi level in mid-gap (−6.81 eV at the valence-band top and 2.13 eV at the conduction-band bottom), under the conditions of growth that favour the defect most, with chemical potentials, counted from the elements at 0 K, of −8.85 eV for Yb and −3.98 eV for Li, in equilibrium with solid AsF₃ from the Materials Project and solid YbF₃ from the Materials Project. Where the energy is below zero, the defect would form until it had moved the Fermi level.", "At a charge of +1 the defect can capture a hole from the valence-band top, which frees 4.63 eV. Its luminescence isn't settled, since its levels aren't, so these numbers are only for information. The atoms then move, by 1.4 amu^½ Å in mass-weighted distance, and give 1.03 eV to phonons, so the emission peaks at 3.60 eV. Of that relaxation, 0.60 eV is the correction for the cell's size, mostly for the ions' polarisation beyond it. The motion and its forces are only those within the cell. By the forces that set off that motion, the phonons' mean energy is 68 meV, and so the Huang–Rhys factor is 15. That makes the band 0.62 eV wide at half its height in the cold, and 0.67 eV at 300 K. The two states' parabolas cross 3.1 eV up, which is the classical barrier to capture without light. Any error in HSE06's gap passes into these energies.", "At a charge of +1, 0, −1, −2 and −3 at least one starting structure didn't settle, or rearranged the whole cell, and is left out. Where Yb has a partly filled d or f shell, its levels are less sure, since r²SCAN misplaces such a shell. Spin–orbit coupling is left out, though it is strong in the f shell of Yb. Not every starting structure settled in the search for a distortion that traps an electron at a charge of +1, so a lower state at a charge of 0 may have been missed."]}, "run_times": {"this_property": ["Our DFT code, r²SCAN single point (8 atoms, 100 k-points): 5 s on 4 vCPUs (Intel Xeon).", "Our DFT code, HSE06 single point with band energies (8 atoms, 4×4×4 k-mesh, bands at 2 k-points): 12 s on 16 vCPUs (Intel Xeon).", "Our DFT code, r²SCAN single point with band energies (8 atoms, 6×6×6 k-mesh, bands at 4 k-points): 7 s on 4 vCPUs (Intel Xeon).", "Our DFT code, r²SCAN DFPT Γ-point phonons, permittivity and Born charges with their ground state (8 atoms, 100 k-points, further k-points of its own for the field's response): 9 s on 16 vCPUs (AMD EPYC).", "pydefect, finite-size charge corrections, 12 runs: 2 to 3 s each on 4 vCPUs, summing to 29 s.", "Its runs, timed or not, include those on the perfect crystal, and any on an element, but not those behind its hull of competing phases."]}}